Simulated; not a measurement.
{"material": "amorphous B₅₁N₃₂H₁₇ at 2.584 g/cm³", "family": "covalent amorphous films", "design": {"base": "B", "second": "N", "second_percent": 32, "third": "H", "third_percent": 17, "fourth": null, "fourth_percent": 0, "packing": 87}, "nominal_atomic_percent": {"B": 51.0, "H": 17.0, "N": 32.0}, "method": "One cell of this glass, which learned potentials quenched from the melt and DFT then relaxed. One cell's values scatter about the glass's. Springs hindered gas molecules from forming while it was hot, and where there is Si they also hinder any O from bonding to C or H. The density is an input. So fast a quench leaves far more dangling bonds than a real film has, and the composition may really crystallise or unmix. VASP then calculated the cells in r²SCAN+rVV10 at one k-point, without spin. A cell counts as relaxed if no force is over 0.15 eV/Å. A learned potential proposes how the ions follow a strain or a field, and directions in which it slides are pinned. That can leave one cell's modulus a fifth too high. The moduli are Voigt's averages, an upper bound. Neighbours are counted within 0.4 Å of the sum of their covalent radii but not across four-membered rings, and their means are over the atoms other than hydrogen. The mean bond length averages each kind of bond's median, and leaves out bonds to hydrogen. The formation energy is from the elements' crystals and molecules, whose runs had their own cutoff and k-meshes, with no correction. The electrons' responses are plain r²SCAN's. The spectrum is of independent electrons on a finer mesh, with the empty bands raised by HSE06's shift. The index is at 633 nm, from ε∞ in a finite field, with that spectrum's dispersion. A defect's absorption can pull a cell's index below √ε∞.", "check_against_measurements": {"summary": "Against measurements on deposited films, at their measured densities, this method's mean error, and its root-mean-square error in a change, were: Young's modulus 15% high and 31% (9 cases, and 4 with no value); index 31% high and 76% (10 cases, and 7 with no value); dielectric constant κ 4% low and 23% (13 cases, and 1 with no value). Over amorphous materials of all sorts, they were 1% high and 2% for 50 bond lengths, and 1% high and 13% for 53 coordination numbers. The index did no better than predicting no change. No formation energy or thermal conductivity was compared.", "properties": {"Young's modulus": {"bar": "missed, with an error in a change of 31%, against a bar of 22% and 143% for predicting no change", "least_change_taken_as_resolved": "37%"}, "dielectric constant κ": {"bar": "missed, with an error in a change of 23%, against a bar of 15% and 40% for predicting no change", "least_change_taken_as_resolved": "27%"}, "mean bond length": {"bar": "missed, with an error in a change of 2.7% among films, against a bar of 2% and 22% for predicting no change", "least_change_taken_as_resolved": "4%"}, "mean coordination number": {"bar": "missed, with an error in a change of 13% (15% among films), against a bar of 10% and 69% for predicting no change", "least_change_taken_as_resolved": "17%"}}, "failed": {"refractive index": "an error in a change of 76%, against a bar of 3.5% and 18% for predicting no change"}}, "atoms_in_the_cell": {"B": 57, "H": 19, "N": 36}, "density_g_per_cm3": 2.584, "youngs_modulus_gpa": 403.262, "mean_coordination": 4.054, "mean_bond_length_angstrom": 1.602, "formation_energy_ev_per_atom": -0.571, "pressure_gpa": 2.442, "static_dielectric_constant": 8.42, "refractive_index": 2.421, "bulk_modulus_gpa": 227.497, "shear_modulus_gpa": 167.389, "electronic_dielectric_constant": 5.327, "hse06_gap_between_levels_at_gamma_ev": 2.345, "failures": [], "structure_from_the_learned_potential": {"cubic_cell_side_angstrom": 9.014, "positions_angstrom": {"B": [[6.731, 7.577, 8.788], [3.023, 7.915, 5.696], [2.579, 5.759, 8.33], [1.551, 5.41, 6.831], [0.334, 4.806, 4.102], [2.751, 1.24, 4.777], [0.918, 3.959, 1.095], [8.866, 6.067, 7.079], [8.077, 5.127, 8.281], [1.754, 4.187, 8.082], [3.444, 8.455, 3.167], [2.558, 6.08, 3.751], [8.987, 3.784, 8.7], [0.102, 0.379, 2.017], [5.114, 0.417, 5.308], [4.585, 4.906, 2.96], [0.366, 2.413, 4.501], [7.963, 2.488, 7.969], [1.613, 1.261, 0.014], [4.184, 6.682, 1.484], [4.904, 6.007, 0.044], [5.104, 8.894, 1.14], [7.145, 2.008, 2.973], [6.42, 5.041, 8.06], [7.189, 0.05, 1.48], [1.301, 6.996, 7.311], [6.368, 4.143, 1.404], [7.503, 1.38, 5.701], [3.276, 1.083, 7.156], [7.338, 6.197, 4.816], [2.553, 3.559, 3.832], [5.432, 2.242, 2.883], [5.279, 4.827, 5.741], [7.155, 8.563, 4.003], [2.047, 7.381, 8.808], [0.137, 7.254, 3.28], [7.163, 3.679, 4.644], [5.612, 1.687, 7.409], [4.982, 7.087, 4.185], [6.538, 1.758, 0.744], [8.725, 2.626, 0.85], [4.037, 2.028, 0.442], [0.23, 4.434, 7.193], [2.572, 6.221, 1.034], [8.645, 5.304, 0.876], [0.526, 8.798, 5.185], [6.263, 6.862, 6.566], [4.844, 2.662, 4.402], [6.674, 6.611, 2.329], [1.092, 7.141, 1.097], [2.545, 4.529, 0.724], [7.961, 0.441, 0.061], [7.564, 8.136, 6.561], [4.208, 3.706, 0.831], [0.821, 1.539, 6.608], [1.161, 5.534, 1.767], [2.384, 1.537, 2.357]], "H": [[1.635, 8.77, 6.858], [1.042, 1.309, 2.615], [0.683, 8.197, 4.111], [0.718, 3.05, 1.903], [2.141, 5.273, 5.815], [3.781, 5.767, 8.008], [7.683, 4.916, 2.711], [2.471, 3.348, 7.704], [0.169, 6.973, 7.91], [3.606, 7.226, 6.465], [6.035, 4.577, 6.913], [6.199, 8.113, 6.449], [5.0, 8.731, 8.97], [2.882, 8.216, 8.63], [2.569, 2.817, 2.713], [3.239, 3.143, 5.736], [4.178, 4.792, 6.18], [8.902, 3.832, 6.277], [3.229, 8.469, 1.184]], "N": [[5.928, 6.603, 8.029], [2.658, 1.471, 0.925], [3.986, 8.158, 1.813], [1.024, 5.98, 3.443], [7.955, 4.862, 4.489], [3.36, 2.685, 4.826], [7.38, 2.758, 1.553], [1.849, 1.257, 7.579], [7.665, 0.541, 2.785], [5.209, 6.265, 2.834], [2.931, 0.701, 3.408], [6.615, 2.149, 8.331], [8.463, 1.803, 6.831], [7.628, 8.448, 8.064], [1.5, 8.022, 6.164], [6.585, 7.762, 1.267], [0.517, 8.008, 2.08], [5.999, 1.283, 6.065], [1.079, 3.592, 4.167], [4.286, 1.596, 7.96], [5.756, 6.221, 5.28], [5.617, 8.521, 4.283], [1.162, 1.262, 5.135], [7.612, 7.139, 3.593], [5.739, 3.712, 4.897], [0.202, 1.126, 0.596], [3.263, 4.851, 3.592], [3.596, 0.399, 5.794], [5.222, 1.379, 1.425], [5.149, 3.752, 2.248], [7.876, 2.383, 4.461], [7.36, 5.281, 1.812], [5.484, 4.589, 0.175], [3.354, 7.328, 4.2], [7.826, 6.691, 6.203], [7.969, 8.972, 5.348]]}}, "structure_relaxed_by_dft": {"cubic_cell_side_angstrom": 9.014, "positions_angstrom": {"B": [[6.712, 7.56, 8.796], [3.034, 7.91, 5.691], [2.568, 5.793, 8.257], [1.527, 5.361, 6.832], [0.358, 4.787, 4.085], [2.749, 1.235, 4.796], [0.969, 3.96, 0.974], [8.868, 6.053, 7.07], [8.047, 5.141, 8.274], [1.67, 4.134, 8.176], [3.44, 8.485, 3.176], [2.578, 6.09, 3.74], [8.911, 3.77, 8.703], [8.846, 0.169, 1.769], [5.117, 0.41, 5.319], [4.598, 4.903, 2.986], [0.397, 2.392, 4.461], [7.902, 2.496, 7.95], [1.633, 1.262, 0.043], [4.163, 6.708, 1.499], [4.944, 6.02, 0.1], [5.082, 8.888, 1.13], [7.145, 1.988, 2.996], [6.394, 5.018, 8.052], [7.212, 0.034, 1.478], [1.338, 6.955, 7.292], [6.377, 4.137, 1.427], [7.509, 1.382, 5.708], [3.273, 1.058, 7.171], [7.352, 6.194, 4.801], [2.585, 3.562, 3.84], [5.419, 2.213, 2.87], [5.269, 4.826, 5.681], [7.166, 8.566, 3.993], [2.063, 7.395, 8.797], [0.136, 7.218, 3.238], [7.188, 3.67, 4.628], [5.597, 1.713, 7.416], [4.979, 7.097, 4.181], [6.556, 1.713, 0.738], [8.734, 2.63, 0.909], [4.044, 2.044, 0.46], [0.212, 4.404, 7.182], [2.616, 6.214, 0.987], [8.597, 5.305, 0.846], [0.53, 8.802, 5.187], [6.255, 6.846, 6.563], [4.843, 2.657, 4.409], [6.645, 6.631, 2.308], [1.122, 7.159, 1.08], [2.575, 4.544, 0.757], [8.064, 0.335, 0.163], [7.594, 8.135, 6.577], [4.203, 3.726, 0.859], [0.817, 1.539, 6.637], [1.184, 5.54, 1.718], [2.344, 1.572, 2.389]], "H": [[1.65, 8.763, 6.867], [1.159, 1.711, 2.691], [0.715, 8.212, 4.118], [0.806, 3.029, 1.798], [2.13, 5.134, 5.836], [3.721, 5.717, 7.869], [7.686, 4.961, 2.735], [2.386, 3.289, 7.803], [0.194, 7.008, 7.884], [3.631, 7.211, 6.453], [6.04, 4.555, 6.925], [6.21, 8.114, 6.45], [4.946, 8.747, 8.958], [2.881, 8.239, 8.595], [2.723, 2.884, 2.734], [3.259, 3.133, 5.785], [4.188, 4.78, 6.17], [8.883, 3.794, 6.269], [3.177, 8.522, 1.221]], "N": [[5.889, 6.604, 8.018], [2.666, 1.504, 0.946], [3.952, 8.193, 1.818], [1.04, 5.963, 3.409], [7.975, 4.86, 4.474], [3.377, 2.68, 4.868], [7.395, 2.76, 1.586], [1.841, 1.217, 7.589], [7.645, 0.533, 2.811], [5.191, 6.278, 2.827], [2.918, 0.719, 3.427], [6.574, 2.2, 8.333], [8.456, 1.795, 6.854], [7.647, 8.406, 8.098], [1.519, 8.014, 6.166], [6.478, 7.789, 1.253], [0.572, 7.986, 2.096], [5.988, 1.306, 6.057], [1.105, 3.585, 4.146], [4.267, 1.61, 7.961], [5.763, 6.212, 5.268], [5.619, 8.518, 4.292], [1.166, 1.269, 5.167], [7.623, 7.141, 3.585], [5.763, 3.706, 4.889], [0.231, 1.189, 0.625], [3.287, 4.867, 3.633], [3.603, 0.381, 5.806], [5.21, 1.379, 1.428], [5.154, 3.756, 2.267], [7.898, 2.376, 4.449], [7.358, 5.295, 1.821], [5.483, 4.607, 0.186], [3.349, 7.346, 4.204], [7.826, 6.691, 6.2], [7.985, 8.971, 5.36]]}}, "run_times": ["melt and quenches on learned NEPs in LAMMPS, and an anneal on PET-MAD-S 1.6, 6 runs (112 to 116 atoms): 7,068 to 8,630 s each on 4 vCPUs (AMD EPYC).", "r²SCAN+rVV10 relaxation in VASP, 4 runs (112 to 116 atoms): 398 to 793 s each on 16 vCPUs (AMD EPYC, Intel Xeon).", "r²SCAN response to a field in VASP, 3 runs (112 to 116 atoms): 389 to 499 s each on 16 vCPUs (AMD EPYC, Intel Xeon).", "r²SCAN+rVV10 force constants in VASP, 2 runs (112 atoms): 383 to 508 s each on 16 vCPUs (Intel Xeon).", "r²SCAN+rVV10 elastic constants in VASP, 4 runs (112 to 116 atoms): 522 to 893 s each on 16 vCPUs (AMD EPYC, Intel Xeon).", "HSE06 levels in VASP, 3 runs (112 to 116 atoms): 50 to 66 s each on 16 vCPUs (AMD EPYC, Intel Xeon).", "r²SCAN optical spectrum in VASP, 3 runs (112 to 116 atoms): 236 to 352 s each on 16 vCPUs (AMD EPYC, Intel Xeon).", "r²SCAN+rVV10 force constants in VASP, with no result: 365 s on 16 vCPUs (AMD EPYC)."]}